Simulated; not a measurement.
{"formula": "Hf2(CN2)N2", "space_group": "P-3m1", "property": "vacancy", "of": {"defect": "C vacancy", "charge": 0}, "method": {"name": "r²SCAN supercell, relaxed in a fixed cell", "program": "dft", "known_error": "In 25 pure metals the vacancy's energy was 0.3 eV from the measured one on average and up to 1.1 eV off, and five vacancies other than O's in compounds with a gap were 0.2 to 1.1 eV too low; no alloy or metallic compound was checked, and of magnetic compounds only two oxides, whose O vacancies were 0.3 and 0.9 eV too high."}, "notes": ["It is in a supercell of 63 atoms that repeats every 10.1 Å.", "In the compound the chemical potential of C is at most its element's, and wherever it is lower, the vacancy costs less by as much.", "Only the neutral defect was calculated, though in a crystal with a gap a charged one may cost less.", "The values leave out spin–orbit coupling.", "The remaining notes are on the crystal's structure and ground state.", "The gap in r²SCAN is typically 20 to 30% too narrow, by our tests."], "caution": "Some of these results are doubtful; see the notes after them.", "values": {"formation_energy_with_its_atom_put_in_its_element_eV": 3.59, "the_same_with_no_atom_moved_eV": 8.29, "element_as": "graphite (space group P6_3/mmc)", "change_of_net_moment_muB": 2.0}, "structure": {"cell": {"a": 3.515, "c": 8.04}, "sites": [["Hf", "2d", "1/3", "2/3", 0.3358], ["C", "1a", 0, 0, 0], ["N", "2c", 0, 0, 0.1524], ["N", "2d", "1/3", "2/3", 0.6057]], "relaxed_in": "r²SCAN", "starting_structure": "a calculated one, made by putting other elements into a structure from the Materials Project or the Crystallography Open Database and relaxing it with the learned potential PET-OMat"}, "ground_state": {"method": "r²SCAN", "program": "dft", "energy_above_hull_meV_per_atom": 0, "magnetic_order": "none"}, "notes_on_the_results": {"notes": ["Those differ slightly, which adds to the error of any difference between the runs, and can by itself fail a check.", "Relaxing moves the nearest atoms: 2 N by 0.59 Å inwards. The only distance that shortens by 0.4 Å or more, to under 3.6 Å, is N–N, from 2.45 to 1.26 Å.", "The crystal's gap in r²SCAN is 2.80 eV, and the vacancy leaves 2.0 electrons in it, about 2.0 eV above the valence band.", "A learned potential (PET-OMat) gave DFT its first guess, and found no other low minimum by pushing the atoms around this vacancy. From the undistorted crystal, DFT reached the same energy. A further starting structure for DFT had a new bond between two of the vacancy's anions. That gave no clearly lower form."]}, "run_times": {"this_property": ["The learned potential PET-OMat, relaxations of a supercell with a vacancy (62 atoms, 1 defect position): 68 s on 16 vCPUs (Intel Xeon).", "r²SCAN relaxation in a fixed cell, 7 runs (9 k-points): from 14 s (63 atoms, 5 steps) to 29 s (62 atoms, spin-polarised, 5 steps) on 16 vCPUs (AMD EPYC), summing to 2.4 min.", "r²SCAN single point, 8 runs (62 atoms, spin-polarised): from 14 s (9 k-points) to 23 s (3×3×3 k-mesh) on 16 vCPUs (AMD EPYC), summing to 2.4 min.", "r²SCAN single point, 2 runs (7 atoms): 5 s (81 k-points) and 5 s (243 k-points) on 4 vCPUs (AMD EPYC).", "r²SCAN single point, 6 runs (62 atoms, 9 k-points, spin-polarised): 72 to 92 s each on 16 vCPUs (AMD EPYC), summing to 8.1 min.", "Together these used 3.7 vCPU-hours.", "Its runs, timed or not, include those on the perfect crystal, but not any shared ones behind its element's energy."]}}